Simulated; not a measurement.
{"formula": "Ti7GaN2", "space_group": "Fm-3m", "property": "magnetic ground state among collinear orders", "method": {"name": "r²SCAN", "program": "dft", "known_error": "On metals with no moment on V to Ni or in an f shell in our tests, it told rightly whether a magnet has a net moment or is an antiferromagnet in 4 of 7, gave moments to 7 of 18 that have no magnetic order, and made weak magnets' moments several times too large. Its competing phases and elements may have used one too. Put on one zero, their energies agreed within 0.13 meV per atom in nine of ten, but about one magnetic run in fifty ended in another state."}, "notes": ["The moments are spins alone, and a site's is that within a sphere whose radius is about 0.4 of its atom's shortest bond.", "A label such as Ti1 counts that element's sites, in the structure's order.", "r²SCAN can give a metal moments that are too large, or that the real one lacks, and can choose the wrong order."], "caution": "Some of these results are doubtful; see the notes after them.", "structure": {"cell": {"a": 8.257}, "sites": [["Ti", "4a", 0, 0, 0], ["Ti", "24d", 0, 0.25, 0.25], ["Ga", "4b", 0.5, 0.5, 0.5], ["N", "8c", 0.25, 0.25, 0.25]], "relaxed_in": "r²SCAN", "starting_structure": "a calculated one, made by putting other elements into a structure from the Materials Project or the Crystallography Open Database and relaxing it with the learned potential PET-OMat"}, "values": {"magnetic_order": "ferromagnetic", "kind_of_order_is_decided_in_this_method": true, "net_moment_μB_per_formula_unit": 1.54, "magnetisation_T": 0.13, "site_moments_μB": {"Ti1": 0.57, "Ti2": 0.07}, "spin_polarisation_at_fermi_level_percent": -51, "list_of_orders": [{"order": "parallel spins", "energy_meV_per_magnetic_atom": 0}, {"order": "spins opposed in 1/4 of the Ti1–Ti1 pairs at 5.84 Å", "energy_meV_per_magnetic_atom": 13.5}, {"order": "spins opposed in 2/3 of the Ti1–Ti1 pairs at 5.84 Å", "energy_meV_per_magnetic_atom": 16.7}, {"order": "spins opposed in half of the Ti1–Ti1 pairs at 5.84 Å", "energy_meV_per_magnetic_atom": 28}]}, "ground_state": {"method": "r²SCAN", "program": "dft", "energy_above_hull_meV_per_atom": 71}, "notes_on_the_results": {"notes": ["By their coarse meshes of k-points, the list's energies can be several meV off.", "The polarisation is averaged over about 0.1 eV, and is negative since it favours the minority spin.", "This is the lowest state found from five collinear starts. The list's distances and energies, per magnetic atom, are from rougher runs with fewer k-points, on the structure relaxed from parallel spins. With the full k-points, and relaxed only where that promised a gain, the best other state of short period lies 18.3 meV per magnetic atom higher. An order that turns over less often, as with two layers up and two down, lies closer to parallel spins, at +13.3 meV per magnetic atom with the full k-points, but isn't counted as the best other state. The list leaves out the state without moments, which lies at +33. The atoms that count as magnetic here are 1/7 of the Ti."]}}